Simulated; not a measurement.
{"formula": "V2RuPd6", "space_group": "C2/m", "property": "electric field gradients and quadrupole couplings", "method": {"name": "r²SCAN", "program": "our DFT code", "known_error": "In our tests on 74 crystals, none a known magnet or with a U, 83 quadrupole couplings lay typically 10% from the measured ones, but small ones can be far off, and in four salts with nearly degenerate d orbitals Fe's Mössbauer splittings were mostly 1.6 to 3 times too large."}, "notes": ["The gradients are for atoms at rest. Vzz is the tensor's principal value of largest size. A coupling is the size of eQVzz/h, for the isotope's tabulated quadrupole moment Q (Stone, IAEA, INDC(NDS)-0833, 2021). A site's number counts its element's sites in the structure's order.", "The gradients are those of the magnetic state, whose order, uneven filling of the orbitals or slight distortion can give a site a gradient or an asymmetry that the structure's symmetry forbids. Where it makes a site's atoms differ, the largest is given. An NQR line leaves out the hyperfine field of that order, which would split it.", "The remaining notes are on the crystal's structure and ground state.", "r²SCAN can give a metal moments that are too large, or that the real one lacks, and can choose the wrong order."], "caution": "Some of these results are doubtful; see the notes after them.", "values": {"sites": {"V": {"Vzz_1e21_V_per_m2": 1.3, "asymmetry": 0.83, "Vzz_axis": "at 50° to its shortest bond (to Ru)", "isotope": "51V", "quadrupole_coupling_size_MHz": 1.64, "highest_NQR_line_MHz": 0.325}, "Ru": {"Vzz_1e21_V_per_m2": -4.53, "asymmetry": 0.01, "isotope": "101Ru", "quadrupole_coupling_size_MHz": 50.4, "highest_NQR_line_MHz": 15.1}, "Pd1": {"Vzz_1e21_V_per_m2": 4.09, "asymmetry": 0.44, "isotope": "105Pd", "quadrupole_coupling_size_MHz": 65.2, "highest_NQR_line_MHz": 18.9}, "Pd2": {"Vzz_1e21_V_per_m2": -3.75, "asymmetry": 0.56, "isotope": "105Pd", "quadrupole_coupling_size_MHz": 59.9, "highest_NQR_line_MHz": 17.0}, "Pd3": {"Vzz_1e21_V_per_m2": -2.63, "asymmetry": 0.32, "isotope": "105Pd", "quadrupole_coupling_size_MHz": 42.0, "highest_NQR_line_MHz": 12.4}}}, "structure": {"cell": {"a": 11.823, "b": 3.776, "c": 6.159, "beta": 108.55}, "sites": [["V", "4i", 0.4448, 0, 0.6887], ["Ru", "2a", 0, 0, 0], ["Pd", "4i", 0.1058, 0, 0.6612], ["Pd", "4i", 0.2177, 0, 0.3348], ["Pd", "4i", 0.3363, 0, 1.0009]], "relaxed_in": "r²SCAN", "starting_structure": "a calculated one from the Alexandria database"}, "ground_state": {"method": "r²SCAN", "program": "our DFT code", "energy_above_hull_meV_per_atom": 61, "magnetic_order": "ferrimagnetic"}, "notes_on_the_results": {"notes": ["By Löwdin's projections, V's d orbitals hold 3.71 electrons, and dxy + dx²−y² − (dxz + dyz)/2 − dz² is +0.05, with z along the axis of Vzz. These counts move charge from anions to cations, so they compare only between sites with like neighbours, and to about 0.03 electron. A positive imbalance makes Vzz more positive, but uneven p orbitals, which aren't counted, often outweigh it.", "The gradient at Pd1, Pd2 and Pd3 is what is left of large parts that cancel. In our repeats of gradients over 0.3 × 10²¹ V/m² that passed our other checks, our DFT code's and VASP's sizes differed by over a quarter at 3 of 36 sites of Pd and 12 of 55 of Pt.", "At Ru, Pd1, Pd2 and Pd3, a coarser mesh of k-points may change the gradient by up to a quarter, or by 0.04 × 10²¹ V/m² where it is small.", "Where the asymmetry is near 1, Vzz's sign and axis say little.", "The remaining notes are on the crystal's structure and ground state.", "The ground state leaves out spin–orbit coupling, which is strong on Ru, and can change or remove the moments, and with them the order and any gap."]}, "run_times": {"this_property": ["Our DFT code, r²SCAN single point with electric field gradients, 2 runs (9 atoms, spin-polarised): 3.5 min (1,617 k-points) and 6.7 min (3,159 k-points) on 16 vCPUs (AMD EPYC).", "Our DFT code, r²SCAN single point (9 atoms, 800 k-points, spin-polarised): 1.9 min on 16 vCPUs (AMD EPYC).", "Together these used 3.2 vCPU-hours."]}}